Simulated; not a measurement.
{"material": "amorphous Si₅₄Al₄₆ oxynitride with 41% N", "family": "silicate glasses and oxynitrides", "design": {"base": "Si", "second": "Al", "second_percent": 46, "third": null, "third_percent": 0, "fourth": null, "fourth_percent": 0, "nitrogen": 41}, "nominal_atomic_percent": {"Al": 18.63, "N": 24.39, "O": 35.1, "Si": 21.87}, "method": "The learned potential PET-MAD-S 1.6 cooled 6 melts of about 100 atoms (starting temperature 3700 to 4100 K) at 81 to 91 K/ps, with its pressure corrected to DFT's, to 45% of their starting temperature, and then to 300 K in a few ps. r²SCAN+rVV10 then relaxed each glass's atoms and volume at 0 K. Springs kept the hot anions from pairing. So fast a quench leaves more disorder than a real glass has, and the composition may really crystallise or unmix. VASP then calculated the cells in r²SCAN+rVV10 at one k-point, without spin. A cell counts as relaxed if no force is over 0.15 eV/Å. A learned potential proposes how the ions follow a strain or a field, and directions in which it slides are pinned. That can leave one cell's modulus a fifth too high. The moduli are Voigt's averages, an upper bound. Neighbours are counted within 1.32 times the cation's usual distance to its three nearest anions, and their means are over the cations. The mean bond length averages each kind of bond's median. The formation energy is from the elements' crystals and molecules, whose runs had their own cutoff and k-meshes, with no correction. The electrons' responses are plain r²SCAN's. The spectrum is of independent electrons on a finer mesh, with the empty bands raised by HSE06's shift. Tauc's line is fitted where α is 30,000 to 200,000 per cm, and no gap is given where it ends well below the cells' lowest transitions. The index is at 633 nm, from ε∞ in a finite field, with that spectrum's dispersion.", "check_against_measurements": {"summary": "Against measurements on dense films and bulk glasses of oxides and oxynitrides, this method's mean error, and its root-mean-square error in a change, were: density 1% low and 5% (45 cases); Young's modulus 18% low and 21% (29 cases); index 1% high and 3% (34 cases); dielectric constant κ 3% low and 37% (76 cases); Tauc gap 13% low and 23% (31 cases, and 1 with no value). Over amorphous materials of all sorts, they were 1% high and 2% for 50 bond lengths, and 1% high and 13% for 53 coordination numbers. No formation energy or thermal conductivity was compared.", "properties": {"density": {"bar": "met", "least_change_taken_as_resolved": "12%"}, "Young's modulus": {"bar": "missed, with an error in a change of 21% (23% among films), against a bar of 11% and 64% for predicting no change", "least_change_taken_as_resolved": "26%"}, "refractive index": {"bar": "missed, with an error in a change of 4.1% among films, against a bar of 3.5% and 19% for predicting no change", "least_change_taken_as_resolved": "7%"}, "dielectric constant κ": {"bar": "missed, with an error in a change of 37% (45% among films), against a bar of 15% and 90% for predicting no change", "least_change_taken_as_resolved": "45%"}, "Tauc gap": {"bar": "missed, with an error in a change of 23%, against a bar of 9% and 39% for predicting no change", "least_change_taken_as_resolved": "26%"}, "mean bond length": {"bar": "missed, with an error in a change of 2.7% among films, against a bar of 2% and 22% for predicting no change", "least_change_taken_as_resolved": "4%"}, "mean coordination number": {"bar": "missed, with an error in a change of 13% (15% among films), against a bar of 10% and 69% for predicting no change", "least_change_taken_as_resolved": "17%"}}}, "density_g_per_cm3": {"mean": 2.918, "standard_error": 0.047, "cells": 6}, "youngs_modulus_gpa": {"mean": 170.356, "standard_error": 5.294, "cells": 6}, "refractive_index": {"mean": 1.774, "standard_error": 0.013, "cells": 4}, "static_dielectric_constant": {"mean": 7.155, "standard_error": 0.305, "cells": 4}, "tauc_gap_ev": {"mean": 5.201, "standard_error": 0.187, "cells": 4}, "mean_coordination": {"mean": 4.115, "standard_error": 0.025, "cells": 6}, "mean_bond_length_angstrom": {"mean": 1.758, "standard_error": 0.005, "cells": 6}, "formation_energy_ev_per_atom": {"mean": -2.221, "standard_error": 0.013, "cells": 6}, "reuss_lower_bound_on_youngs_modulus_gpa": 163.599, "neighbours": {"Al": {"N": {"number": 1.804, "median_distance_angstrom": 1.879}, "O": {"number": 2.438, "median_distance_angstrom": 1.815}}, "N": {"Al": {"number": 1.384, "median_distance_angstrom": 1.879}, "Si": {"number": 1.849, "median_distance_angstrom": 1.717}}, "O": {"Al": {"number": 1.294, "median_distance_angstrom": 1.815}, "Si": {"number": 1.209, "median_distance_angstrom": 1.646}}, "Si": {"N": {"number": 2.061, "median_distance_angstrom": 1.717}, "O": {"number": 1.947, "median_distance_angstrom": 1.646}}}, "spectrum": {"note": "Near and below the gap it includes the defect states that so fast a quench leaves.", "photon_energy_ev": [4.2, 4.7, 5.2, 5.7, 6.2, 6.7, 7.2, 7.7, 8.2], "epsilon_2": [0.0, 0.008, 0.054, 0.124, 0.288, 0.56, 0.887, 1.365, 1.728]}, "notes_on_the_results": {"remarks": ["HSE06's highest filled and lowest empty levels at Γ, which may be a defect's, lie 4.71, 3.94, 4.77, 4.74 eV apart in the cells. It puts the six levels on each side of the gap 0.94 eV further apart, on average, than r²SCAN does.", "Tauc's line is fitted to the cells' mean r²SCAN spectrum of independent electrons, raised by that much, where α is 30,000 to 200,000 cm⁻¹. α first reaches 10,000 cm⁻¹ at 5.40 eV and 100,000 cm⁻¹ at 6.85 eV.", "The cells' own indices are 1.742, 1.799, 1.790, 1.763, and those cells' mean density is 2.862 g/cm³."]}, "run_times": ["melt and quench on the learned potential PET-MAD-S 1.6 (with VASP's single points, to correct its pressure), 6 runs (99 to 101 atoms): 5,293 to 6,398 s each on 4 vCPUs (AMD EPYC).", "r²SCAN+rVV10 relaxation in VASP, 6 runs (99 to 101 atoms): 168 to 325 s each on 16 vCPUs (AMD EPYC, Intel Xeon).", "r²SCAN response to a field in VASP, 4 runs (99 to 101 atoms): 525 to 1,270 s each on 16 vCPUs (AMD EPYC, Intel Xeon).", "r²SCAN+rVV10 force constants in VASP, 4 runs (99 to 101 atoms): 338 to 796 s each on 16 vCPUs (AMD EPYC).", "r²SCAN+rVV10 elastic constants in VASP, 6 runs (99 to 101 atoms): 579 to 731 s each on 16 vCPUs (AMD EPYC, Intel Xeon).", "HSE06 levels in VASP, 4 runs (99 to 101 atoms): 78 to 301 s each on 16 vCPUs (AMD EPYC, Intel Xeon).", "r²SCAN optical spectrum in VASP, 4 runs (99 to 101 atoms): 279 to 508 s each on 16 vCPUs (AMD EPYC, Intel Xeon)."]}